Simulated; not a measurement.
{"formula": "La2Ir2Al", "space_group": "Cmce", "property": "orbital make-up of the electronic states", "method": {"name": "r²SCAN, with Löwdin's projections of the states", "program": "our DFT code", "known_error": "In our tests on 61 crystals, our DFT code and VASP agreed within 0.05 eV on a centre and 1 point on a share nine times in ten, but another choice of orbitals often changes a share by 10 to 60% of itself, and typically moves a centre by 0.1 eV, or by 0.3 for an early metal's d and 0.7 for a metal's p."}, "notes": ["Our DFT code projects the states on free atoms' orbitals, made orthogonal by Löwdin's method, and our own script averages over energy, so counts and shares are approximate.", "A shell's centre is the mean energy of the middle 80% of its filled states, over all its element's atoms, and its marks are the means around their 10% and 90% points. Its count includes its share of the bonds, so a formally empty shell has one too.", "Energies are from the Fermi level, and states are counted down to −12 eV, or −17 for La 5d and Al 3p. A shell may have gaps between its marks, so its centre is a mean and needn't be a level. Weight in a distant band can pull a mark far out, and the centre too.", "Densities of states are of both spins, and are converged to about 5%, except beside narrow peaks and in dips. Those at the Fermi level are averaged over about 0.1 eV, so beside a steep edge they take in its tail.", "The rest of the states lies in shells that aren't named, such as most elements' outer s, or in no orbital, as between the atoms. Most metals' empty p shells aren't projected on, so their neighbours' counts and shares take in part of that weight.", "The d shell of La is wide enough to take in part of the neighbours' states, so its weight in the filled states and at the Fermi level can be too high.", "The f shell of La is empty in the free atom, so its count is mixed in from other states, and its weight in the filled states and at the Fermi level depends much on the projection.", "These states are calculated without spin–orbit coupling, which would split Ir 5d."], "structure": {"cell": {"a": 5.978, "b": 10.123, "c": 7.381}, "sites": [["La", "8f", 0, 0.1632, 0.4078], ["Ir", "8e", 0.25, 0.4088, 0.25], ["Al", "4a", 0, 0, 0]], "relaxed_in": "r²SCAN", "starting_structure": "a calculated one, made by putting other elements into a structure from the Materials Project or the Crystallography Open Database and relaxing it with the learned potential PET-OMat"}, "values": {"filled_shells": {"La 5d": {"electrons_per_atom": 2.2, "centre_eV": -2.59, "lower_mark_eV": -5.3, "upper_mark_eV": -0.3}, "La 4f": {"electrons_per_atom": 0.2, "centre_eV": -2.08, "lower_mark_eV": -3.8, "upper_mark_eV": -0.3}, "Ir 5d": {"electrons_per_atom": 8.1, "centre_eV": -2.68, "lower_mark_eV": -4.0, "upper_mark_eV": -1.4}, "Al 3p": {"electrons_per_atom": 2.0, "centre_eV": -3.01, "lower_mark_eV": -5.1, "upper_mark_eV": -0.4}}, "states_at_the_fermi_level_per_eV_per_atom": 0.79, "mean_states_per_eV_per_atom_in_ranges_from_the_fermi_level": {"−1.5 to 0 eV": 0.55, "−0.3 to 0 eV": 0.76, "0 to 0.3 eV": 0.77, "0 to 1.5 eV": 0.8}, "shares_at_the_fermi_level_percent": {"La 5d": 44, "Ir 5d": 19, "Al 3p": 17, "La 4f": 5, "the rest": 14}, "states_at_the_fermi_level_per_eV_per_atom_of_its_element": {"La 5d": 0.88, "La 4f": 0.099, "Ir 5d": 0.38, "Al 3p": 0.68}}, "ground_state": {"method": "r²SCAN", "program": "our DFT code", "energy_above_hull_meV_per_atom": 30, "magnetic_order": "none"}, "notes_on_the_results": {"notes": ["Within 1.5 eV of the Fermi level the density of states, per eV and atom and averaged over about 0.1 eV, is highest (0.96) at +1.25 eV. Within 1.5 eV of the Fermi level it is lowest (0.33) at −0.45 eV.", "The remaining notes are on the crystal's structure and ground state.", "The crystal lies 30 meV per atom above another structure of this formula, one from Alexandria in space group C2/c."]}, "run_times": {"this_property": ["Our DFT code, r²SCAN single point with density of states (10 atoms, 245 k-points, 1,521-point k-mesh for the density of states): 58 s on 16 vCPUs (Intel Xeon)."]}}